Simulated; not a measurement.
{"material": "amorphous Ni₅₀Mo₃₂W₁₈", "nominal_atomic_percent": {"Mo": 32.0, "Ni": 50.0, "W": 18.0}, "how_its_cells_were_made": "The learned potential PET-MAD-S 1.6 cooled 6 melts of about 100 atoms (starting temperature 2000 to 2300 K) at 16 to 140 K/ps, with its pressure corrected to DFT's, to 45% of their starting temperature, and then to 300 K in a few ps. VASP, in r²SCAN at one k-point, without spin, then relaxed each glass's atoms and volume at 0 K. So fast a quench leaves more disorder than a real glass has, and the composition may really crystallise or unmix.", "cell": "Number 2 of 6. One cell's values scatter about the glass's.", "atoms_in_the_cell": {"Mo": 32, "Ni": 50, "W": 18}, "structure": {"method": "A learned potential's quench, relaxed in r²SCAN by VASP.", "cubic_cell_side_angstrom": 10.993, "positions_angstrom": {"Mo": [[9.37, 2.82, 10.37], [6.42, 2.18, 4.17], [2.42, 1.02, 4.55], [1.05, 6.1, 1.82], [10.96, 2.29, 3.82], [10.07, 7.11, 8.64], [5.84, 10.43, 7.94], [9.44, 5.91, 5.92], [7.24, 5.98, 7.97], [10.76, 3.45, 1.43], [10.99, 1.03, 6.28], [7.09, 10.39, 4.95], [5.9, 4.69, 3.52], [2.73, 6.3, 8.48], [1.45, 10.23, 10.79], [1.36, 9.95, 5.83], [10.91, 7.82, 6.32], [4.9, 2.22, 8.2], [5.35, 7.76, 8.59], [9.14, 9.71, 2.75], [3.5, 9.09, 9.59], [7.74, 3.68, 1.55], [4.85, 0.31, 5.88], [8.03, 0.45, 0.38], [3.86, 3.02, 2.93], [9.7, 5.72, 0.1], [3.9, 10.71, 0.94], [8.0, 8.43, 6.98], [5.51, 8.7, 0.2], [0.83, 4.8, 9.97], [2.68, 7.54, 6.13], [10.56, 0.48, 1.18]], "Ni": [[2.33, 3.96, 0.98], [10.33, 5.11, 3.38], [10.14, 0.57, 9.57], [0.08, 8.3, 3.98], [8.31, 0.02, 7.14], [8.77, 3.48, 3.77], [3.4, 5.5, 2.61], [3.16, 3.99, 7.29], [2.74, 1.46, 7.07], [3.35, 9.89, 7.3], [0.57, 8.89, 1.78], [0.86, 5.31, 7.12], [5.79, 6.19, 10.53], [3.61, 9.53, 4.79], [5.01, 4.82, 8.74], [4.59, 9.02, 2.74], [1.6, 4.04, 3.31], [4.12, 2.66, 5.39], [9.18, 2.2, 7.61], [8.14, 5.79, 3.58], [7.12, 3.54, 8.22], [5.34, 8.62, 6.12], [7.84, 7.35, 9.99], [4.49, 0.4, 3.33], [7.68, 4.83, 10.14], [8.72, 7.98, 4.6], [3.87, 2.15, 0.28], [2.95, 8.22, 1.13], [2.34, 10.12, 2.81], [5.01, 6.82, 1.78], [10.39, 3.6, 5.9], [6.75, 1.74, 6.63], [1.29, 0.14, 8.37], [0.16, 10.86, 3.71], [7.51, 1.28, 9.01], [0.95, 5.99, 4.74], [5.01, 4.36, 1.07], [7.31, 6.2, 1.33], [8.79, 1.48, 5.22], [4.68, 6.21, 6.76], [6.59, 10.4, 2.35], [1.45, 8.58, 8.28], [3.1, 3.63, 9.64], [7.75, 8.79, 0.93], [5.59, 4.15, 6.34], [5.63, 0.4, 10.3], [9.66, 10.01, 5.41], [1.7, 3.18, 5.6], [3.37, 0.7, 9.37], [4.63, 7.03, 4.31]], "W": [[3.39, 6.01, 10.85], [6.77, 7.93, 3.1], [5.9, 1.79, 1.71], [1.1, 7.52, 10.57], [3.21, 5.08, 5.08], [7.9, 3.9, 5.92], [7.78, 9.72, 9.39], [6.77, 6.63, 5.51], [9.91, 9.03, 10.75], [1.28, 2.0, 10.48], [9.58, 4.54, 8.29], [8.6, 1.26, 2.75], [0.76, 2.89, 8.05], [9.57, 7.27, 2.07], [6.2, 2.92, 10.38], [1.91, 1.5, 1.98], [2.38, 7.7, 3.5], [10.27, 9.77, 7.96]]}}, "density": {"method": "The volume that VASP's r²SCAN gave after the learned potential's quench.", "known_error": "Against 31 measured amorphous metals it was 3% high on average, and its root-mean-square error in a change was 9%.", "g_per_cm3": 11.6}, "resistivity": {"method": "Calculated by the Kubo–Greenwood formula, in r²SCAN without spin, by our plane-wave PAW DFT code, at 500 eV on a shifted 3×3×3 mesh. The formula's delta function is broadened to a half-width of 0.1 eV at 1/e of its height. The conductivity is averaged over the axes. The structure is VASP's relaxed one, with no thermal motion, so the temperature enters only by the Fermi function. Spin–orbit coupling, localisation beyond the cell, and a real sample's impurities, voids and surfaces are left out.", "known_error": "It narrowly missed our bar on 93 measured amorphous metals with under 40% of Mn, Fe and Co. It was about 10% low on average, and the root-mean-square error of the logarithm was 26% (32% among films), against 53% for one constant. By a split made afterwards, the 71 that are based on transition metals give 21% against 28%, with 83% of clearly different pairs in the right order, where our bar is 85%. All ten that measure over 300 µΩ cm came out at 0.4 to 0.7 of that. Only one of the 93 held nitrogen, and none was a boride or phosphide of an early transition metal.", "at_300_k_microohm_cm": 119.0, "at_other_broadenings_microohm_cm": {"0.05 eV": 128.0, "0.2 eV": 116.0, "0.4 eV": 115.0}, "notes_on_the_results": {"cautions": ["Among the checked alloys that were calculated at 100 to 200 µΩ cm, one constant did as well as this method (22%), so a small difference from another such alloy may not be real."]}}, "density_of_states": {"method": "Our sums over the same levels, in r²SCAN without spin, by our plane-wave PAW DFT code, each broadened by exp(−x²/s²) with s = 0.15 eV, and counting both spins.", "known_error": "It wasn't checked against measurements. A measured Sommerfeld coefficient is larger than the bare one, by the electrons' coupling to vibrations and spins.", "at_the_fermi_level_per_ev_and_atom": 0.92}, "run_times": ["r²SCAN ground state and Kubo–Greenwood sums in our DFT code (100 atoms): 286 s on 16 vCPUs (AMD EPYC)."]}